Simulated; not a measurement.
{"formula": "LaMn8P5", "space_group": "Pmmn", "property": "relaxed structure and formation energy", "method": {"name": "r²SCAN", "program": "dft", "known_error": "On magnetic metals in our tests, it missed measured formation enthalpies by 0.08 eV per atom and volumes by 2% on average. Its competing phases and elements may have used any of our builds. Put on one zero, their energies agreed within 0.13 meV per atom in nine of ten, but about one magnetic run in fifty ended in another state."}, "notes": ["A learned potential took the relaxation's first steps, and DFT finished it. No distortion of lower symmetry was looked for, except any that an order of spins or orbitals brings, so the crystal may be unstable against one.", "The hull is built from a list of measured and predicted phases of these elements, in the same method. Most of those were relaxed by a learned potential and then loosely by DFT, which in a few left the potential's cell as it was.", "In our tests the cohesive energies of 22 transition metals missed by 0.4 eV per atom on average, and a compound carries its elements' errors in proportion.", "The states at the Fermi level are averaged over about 0.1 eV.", "A label such as Mn1 counts that element's sites, in the structure's order.", "Our list of phases has no other structure of this formula, so none was compared.", "r²SCAN can give a metal moments that are too large, or that the real one lacks, and can choose the wrong order.", "r²SCAN's large moments on Mn made several metals' volumes over 5% too large in our tests."], "caution": "Some of these results are doubtful; see the notes after them.", "values": {"formation_energy_eV_per_atom": -0.68, "energy_above_hull_meV_per_atom": 55, "cohesive_energy_eV_per_atom": 4.01, "band_gap_eV": 0.0, "states_at_fermi_level_per_eV_per_atom": 0.5, "unenhanced_sommerfeld_coefficient_mJ_per_K2_per_mol_of_atoms": 1.19, "density_g_per_cm3": 6.15, "volume_Å3_per_atom": 14.13, "magnetic_order": "ferrimagnetic", "kind_of_order_is_decided_in_this_method": true, "net_moment_μB_per_formula_unit": 2.12, "dimensions_of_bonding": 3, "is_polar": false, "nearest_neighbours_Å": {"Mn–P": 2.26, "La–P": 3.14}, "neighbours": {"La": "8 P (4 at 3.14 and 4 at 3.17 Å), 9 Mn at 3.23 to 3.63 Å and 2 La at 3.62 Å [distorted LaP₈ cube]", "Mn1": "5 P (1 at 2.26 and 4 at 2.40 Å), 6 Mn (2 at 2.72 and 4 at 2.90 Å) and 1 La at 3.23 Å", "Mn2": "4 P at 2.40 Å, 6 Mn (4 at 2.63 and 2 at 2.90 Å) and 2 La at 3.37 Å [MnP₄ tetrahedron, angles 98 to 116°]", "Mn3": "4 P (1 at 2.28, 1 at 2.33 and 2 at 2.36 Å), 5 Mn (1 at 2.72, 2 at 2.81 and 2 at 2.84 Å) and 2 La at 3.42 Å [MnP₄ tetrahedron, angles 100 to 117°]", "Mn4": "4 P (1 at 2.30, 2 at 2.38 and 1 at 2.44 Å) and 7 Mn at 2.53 to 2.77 Å [MnP₄ tetrahedron, angles 96 to 117°]", "Mn5": "5 P (1 at 2.48, 2 at 2.55 and 2 at 2.60 Å) and 8 Mn at 2.62 to 2.90 Å", "P1": "9 Mn at 2.26 to 2.60 Å", "P2": "7 Mn at 2.33 to 2.55 Å and 2 La at 3.14 Å", "P3": "6 Mn at 2.28 to 2.48 Å, 1 P at 2.52 Å and 2 La at 3.17 Å"}, "lowest_mixture_of_other_formulas": [{"formula": "Mn2P", "space_group": "Pnma", "share_of_atoms": 0.857, "formation_energy_eV_per_atom": -0.553, "structure_is_by_analogy": true}, {"formula": "LaP", "space_group": "Fm-3m", "share_of_atoms": 0.143, "formation_energy_eV_per_atom": -1.823, "structure_is_from": "the Materials Project"}], "energy_above_that_mixture_meV_per_atom": 55}, "structure": {"origin_choice": 2, "cell": {"a": 3.622, "b": 11.026, "c": 9.909}, "sites": [["La", "2a", 0.25, 0.25, 0.1714], ["Mn", "2a", 0.25, 0.25, 0.8456], ["Mn", "2b", 0.25, 0.75, 0.5418], ["Mn", "4e", 0.25, 0.0064, 0.892], ["Mn", "4e", 0.25, 0.0792, 0.4848], ["Mn", "4e", 0.25, 0.5954, 0.3051], ["P", "2a", 0.25, 0.25, 0.6178], ["P", "4e", 0.25, 0.5658, 0.6707], ["P", "4e", 0.25, 0.6359, 0.0588]], "relaxed_in": "r²SCAN", "before_relaxation": {"source": "a guess, made by putting other elements into another crystal's structure, and relaxing or resizing it with learned potentials", "space_group": "Pmmn", "origin_choice": 2, "cell": {"a": 3.676, "b": 10.923, "c": 9.833}, "sites": [["La", "2a", 0.25, 0.25, 0.177], ["Mn", "2a", 0.25, 0.25, 0.8547], ["Mn", "2b", 0.25, 0.75, 0.5301], ["Mn", "4e", 0.25, 0.0118, 0.892], ["Mn", "4e", 0.25, 0.0825, 0.4865], ["Mn", "4e", 0.25, 0.5922, 0.2977], ["P", "2a", 0.25, 0.25, 0.6271], ["P", "4e", 0.25, 0.5664, 0.6651], ["P", "4e", 0.25, 0.6358, 0.0547]]}}, "notes_on_the_results": {"notes": ["Through its 8 P, La shares faces with 2 La and 1 Mn, edges with 14 Mn, and corners with 20 Mn. Through its 4 to 5 P, each Mn shares a face with 0 to 1 La, edges with 1 to 3 La and 5 to 11 Mn, and corners with 0 to 4 La and 11 to 16 Mn (Mn–P–Mn 98 to 146°).", "The formation energy is relative to double hcp La, antiferromagnetic δ-Mn (lower in r²SCAN than its usual form) and black P (measured enthalpies usually start from red P or else from white P, which lies higher).", "The Mn₂P in the mixture lies 18 meV per atom below a measured form, which is in space group P-62m (COD 1539073).", "A non-collinear magnetic order, of which none was calculated, is likely to be lower."]}, "run_times": {"relaxation_and_ground_state": ["The learned potential PET-OMat, first guess at the structure, which DFT may not use (28 atoms): 9 s on 4 vCPUs (Intel Xeon).", "r²SCAN single point (28 atoms, 32 k-points, spin-polarised): 76 s on 4 vCPUs (Intel Xeon).", "r²SCAN single point, 88 runs (spin-polarised): from 12 s (28 atoms, 126 k-points, light settings) to 2.3 min (28 atoms, 256 k-points) on 16 vCPUs, summing to 66 min.", "r²SCAN relaxation, 10 runs (spin-polarised): from 41 s (28 atoms, 108 k-points, 6 steps) to 3.6 min (56 atoms, 54 k-points, 7 steps) on 16 vCPUs, summing to 18 min.", "r²SCAN single point with band energies (28 atoms, 256 k-points, bands at 132 k-points, spin-polarised): 2.2 min on 16 vCPUs (Intel Xeon).", "Together these used 23 vCPU-hours."]}}